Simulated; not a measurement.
{"formula": "Bi2(SeO3)2(SeO4)", "space_group": "C2/c", "property": "point defect", "of": {"defect": "F on O's site", "site": ["O", "8f", 0.2053, 0.3995, 0.0185]}, "method": {"name": "HSE06 supercell at one k-point, with the atoms held where r²SCAN left them after a search in PBEsol, and corrected for its size", "program": "VASP 6.6.1, with our DFT code for the band gap and the permittivities, and pydefect 0.10.1 for the correction", "known_error": "Twenty donors' levels were 0.13 eV from measured ones on average, but the eight deeper than 0.1 eV were 0.3 off and the worst 1.2."}, "notes": ["Charges from +1 to −1 were calculated, in a supercell of 90 atoms whose images lie 9.7 Å apart. There, at one mean-value k-point, away from Γ, VASP relaxed eleven defect structures with PBEsol, and then, with r²SCAN, the best at each charge that the defect held. A relaxation stops, often at its first step in the second functional, once it is predicted to gain under 4 meV more in the first or 8 meV in the second, and that gain is counted. One that runs out of steps may have up to 50 meV left. The size correction (after Kumagai and Oba) uses a static permittivity of 12 to 22 by axis. Of three sites it is on the one that is lowest at a charge of +1, by 0.44 and 0.46 eV in PBEsol. Its other charges were started only there, and on another site its levels may differ. Of the five sites that O has, only three were calculated.", "Only the nearest neighbours are listed, so longer bonds may be left out.", "The remaining notes are on the crystal's structure and ground state.", "With spin–orbit coupling a gap in r²SCAN is usually too narrow, so it needn't be nearer the real one than the gap without."], "caution": "Some of these results are doubtful; see the notes after them.", "values": {"host_band_gap_eV": 4.99, "stable_charges": [1, 0, -1], "transition_levels": [{"charges": "+1/0", "above_valence_band_eV": 2.39, "below_conduction_band_eV": 2.6}, {"charges": "0/-1", "above_valence_band_eV": 3.11, "below_conduction_band_eV": 1.88}]}, "structure": {"cell": {"a": 15.994, "b": 7.568, "c": 8.089, "beta": 112.99}, "sites": [["Bi", "8f", 0.18, 0.1536, 0.1505], ["Se", "4e", 0, 0.8911, 0.25], ["Se", "8f", 0.1261, 0.4271, 0.4675], ["O", "8f", 0.0196, 0.2282, 0.9318], ["O", "8f", 0.0927, 0.0121, 0.305], ["O", "8f", 0.1294, 0.3747, 0.2654], ["O", "8f", 0.1914, 0.2711, 0.6112], ["O", "8f", 0.2053, 0.3995, 0.0185]], "relaxed_in": "r²SCAN", "starting_structure": "a measured one from the Crystallography Open Database"}, "ground_state": {"method": "r²SCAN", "program": "our DFT code", "energy_above_hull_meV_per_atom": 0, "magnetic_order": "none"}, "notes_on_the_results": {"notes": ["VASP then ran HSE06 on three of the defect's structures and on the perfect cell, with the atoms held. Those are the states that were stable in r²SCAN or might become so, and the hybrid hasn't tested any other charge. The valence-band top is the perfect cell's highest level, moved by r²SCAN's step from its k-point to the true top, and the gap of 5.0 eV is HSE06's by our DFT code. These values leave out spin–orbit coupling, which narrows the ground state's gap by 0.41 eV.", "As the Fermi level rises through the gap, the defect's charge goes from +1 to 0, then −1. (+1/0) lies 2.39 eV above the valence-band top and 2.60 eV below the conduction-band bottom. (0/−1) lies 3.11 eV above the valence-band top and 1.88 eV below the conduction-band bottom.", "Counting from the valence-band top, the study from r²SCAN's energies, in the same gap, has (+1/0) at 2.32 eV; (0/−1) at 3.04 eV.", "At a charge of +1, it has 1 Se at 2.03 Å and 1 Bi at 2.40 Å, where O had 1 Se at 1.76 Å and 1 Bi at 2.26 Å. At a charge of 0, with one unpaired electron and 63% of the atoms' spin on one Se, it has 2 Bi at 2.19 to 2.53 Å and 1 O at 2.65 Å, where O had 1 Se at 1.76 Å, 2 Bi at 2.26 to 2.71 Å and 1 O at 2.76 Å, and lies 0.4 Å off the site. At a charge of −1, it has 3 Bi at 2.35 to 2.52 Å and 3 O at 2.65 to 2.76 Å, where O had 1 Se at 1.76 Å, 1 Bi at 2.26 Å and 1 O at 2.76 Å, and lies 1.2 Å off the site, and one O atom has moved 0.7 Å away from the defect's site.", "In the study in r²SCAN, the last electron at a charge of −1 is bound hardly more deeply, if at all, than one that traps itself in the perfect crystal, which gains 1.80 eV with its self-interaction avoided. So it may belong or pass to the host, and that charge may not be stable. In such a compound of Bi, HSE06's gap may be too wide as well as too narrow, and the levels' depths err with it.", "The remaining notes are on the crystal's structure and ground state.", "The ground state's band edges weren't searched for again with spin–orbit coupling, so its gap with that may be too wide.", "Without spin–orbit coupling, a wide gap in r²SCAN of an oxide of Bi is typically within about 10% of the measured edge of absorption."]}, "run_times": {"this_property": ["Our DFT code, r²SCAN single point (30 atoms, 3×3×3 k-mesh): 13 s on 4 vCPUs (AMD EPYC 9R45).", "Our DFT code, HSE06 single point with band energies (30 atoms, 16 k-points, bands at 3 k-points): 1.7 min on 16 vCPUs (AMD EPYC).", "Our DFT code, r²SCAN single point with band energies (30 atoms, 48 k-points, bands at 4 k-points): 16 s on 4 vCPUs (AMD EPYC 9R45).", "Our DFT code, r²SCAN DFPT Γ-point phonons, permittivity and Born charges with their ground state (30 atoms, 3×3×3 k-mesh, 3×3×3 k-mesh for the density and further k-points of its own for the field's response): 75 s on 16 vCPUs (AMD EPYC).", "pydefect, finite-size charge corrections, 12 runs: 2 to 3 s each on 4 vCPUs, summing to 28 s.", "Its runs, timed or not, include those on the perfect crystal, and the semilocal search for the defect's structures."]}}